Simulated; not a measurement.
{"formula": "RbIn2PuI6", "space_group": "R3", "property": "effective masses", "method": {"name": "r²SCAN+rVV10 without spin–orbit coupling or phonons, as the bare bands' conductivity masses, averaged over each edge's carriers at 300 K", "program": "The DFT code and BoltzTraP2 26.3.1", "known_error": "We have no test on magnets or on bands as narrow as its electrons', whose masses depend strongly on the functional, and whose real carriers often hop as small polarons."}, "notes": ["A carrier's mass is the harmonic mean over directions.", "The distance to the next band is the least at one k-point, among the states within 0.1 eV of the edge.", "The masses are averaged over magnetic domains.", "The moments are held in their order, which a real crystal may have lost at 300 K. Another order, even of nearly the same energy, can halve or double a heavy mass.", "Values are capped at 50 mₑ. A heavier mass is only rough, and the interpolation's noise can make it far too light.", "In reality an actinide's 5f bands are much changed by spin–orbit coupling and by correlation, which are left out, so the figures for any edge that is made of them are only a rough guide.", "The remaining notes are on the crystal's structure and ground state.", "A partly filled 5f shell has several states in r²SCAN, and a calculation can end in one that is up to 0.1 eV per atom above the lowest, with another gap and another ranking of the magnetic orders.", "r²SCAN puts the filled 5f levels of plutonium too high and the empty ones too low, so the real gap may be much wider than r²SCAN's, as it was by 1.5 to 2 eV in our tests of three dioxides.", "r²SCAN+rVV10 can choose the wrong magnetic order, or give one to a crystal that really has none."], "caution": "Some of these results are doubtful; see the notes after them.", "values": {"electron_mass_mₑ": "over 50", "electron_masses_by_direction_mₑ": {"in the ab plane": "over 50", "along c": "over 50"}, "electron_density_of_states_mass_mₑ": 18, "effective_density_of_conduction_states_at_300_K_per_cm3": 2e+21, "distance_to_the_next_conduction_band_of_its_spin_eV": 0.01, "hole_mass_mₑ": 0.9, "hole_masses_by_direction_mₑ": {"in the ab plane": 0.81, "along c": 1.2}, "hole_density_of_states_mass_mₑ": 0.84, "effective_density_of_valence_states_at_300_K_per_cm3": 1.9e+19, "distance_to_the_next_valence_band_of_its_spin_eV": 0.18}, "structure": {"cell": {"a": 8.638, "c": 21.655}, "sites": [["Rb", "3a", 0, 0, 0], ["In", "3a", 0, 0, 0.2022], ["In", "3a", 0, 0, 0.724], ["Pu", "3a", 0, 0, 0.5214], ["I", "9b", 0.0577, 0.3505, 0.1093], ["I", "9b", 0.0714, 0.7003, 0.2794]], "relaxed_in": "r²SCAN+rVV10", "starting_structure": "a calculated one from the Alexandria database"}, "ground_state": {"method": "r²SCAN+rVV10", "program": "dft", "energy_above_hull_meV_per_atom": 67, "magnetic_order": "antiferromagnetic", "kind_of_order_is_decided_in_this_method": false}, "notes_on_the_results": {"notes": ["Electrons: 160 mₑ in the ab plane and 140 along c, with a harmonic mean of 150. Their density-of-states mass, with all bands and valleys, is 18.4 mₑ. At the edge's own wavevector, the next band of its spin lies 0.04 eV higher. Among the states within 0.1 eV of the edge, that vertical distance falls to about 0.01 eV.", "The gap of these bands, 0.75 eV, is well under HSE06's, 1.87, so their edges may be other states than the real ones, or have other shapes.", "The magnetic cell is twice as large as the crystal's primitive cell. That folds the bands, so the next band can be the same one, brought from another wavevector.", "The remaining notes are on the crystal's structure and ground state.", "The ground state's moments on plutonium are the spins alone, without the orbital moments that spin–orbit coupling brings. The real moments on plutonium, and their order, may be quite different, or they may vanish.", "In its magnetic order, a distortion strains the crystal by up to 1.2% and shifts atoms by up to 0.05 Å, which is averaged out in the structure that is given.", "The ground state's band edges weren't searched for again with spin–orbit coupling, so its gap with that may be too wide."]}, "run_times": {"this_property": ["r²SCAN+rVV10 single point with band energies, 5 runs (20 atoms, 54 k-points, spin-polarised): from 31 min (bands at 36 k-points) to 1.8 h (bands at 320 k-points) on 16 vCPUs (Intel Xeon), summing to 4.9 h.", "BoltzTraP2, band interpolation and Boltzmann transport (20 atoms, 12 bands, 449 irreducible k-points): 3 s on 4 vCPUs (AMD EPYC).", "Together these used 78 vCPU-hours."]}}